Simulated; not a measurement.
{"formula": "BaZrSe3", "space_group": "C222_1", "property": "band gap", "method": {"name": "HSE06, without phonons or spin–orbit coupling, but for the values that name the coupling", "program": "dft", "known_error": "In our tests on 27 semiconductors to which it gave under 1 eV, HSE06 missed the measured gap by 0.2 eV on average."}, "notes": ["The change that spin–orbit coupling makes to the gap is from HSE06 made self-consistent with it."], "caution": "Some of these results are doubtful; see the notes after them.", "structure": {"cell": {"a": 7.167, "b": 12.399, "c": 6.363}, "sites": [["Ba", "4b", 0, 0.1689, 0.25], ["Zr", "4a", 0.5289, 0, 0], ["Se", "4b", 0, 0.6728, 0.25], ["Se", "8c", 0.2393, 0.0866, 0.7639]], "relaxed_in": "r²SCAN+rVV10", "starting_structure": "a calculated one from the Alexandria database"}, "values": {"band_gap_eV": 0.13, "gap_type": "direct", "valence_top_at": "Γ", "conduction_bottom_at": "Γ", "least_direct_gap_eV": 0.13, "band_gap_with_spin_orbit_eV": 0.17, "least_direct_gap_with_spin_orbit_eV": 0.17}, "ground_state": {"method": "r²SCAN+rVV10", "program": "dft", "energy_above_hull_meV_per_atom": 74, "band_gap_eV": 0.0, "magnetic_order": "none"}, "notes_on_the_results": {"notes": ["In so narrow a gap the coupling may have inverted the bands, which this calculation doesn't check.", "The remaining notes are on the crystal's structure and ground state.", "The crystal lies 74 meV per atom above another structure of this formula, one from the Materials Project in space group Pnma.", "The ground state's bands, in r²SCAN+rVV10, touch or overlap only slightly, and that functional can close a real gap."]}, "run_times": {"this_property": ["HSE06 single point with band energies, 9 runs (10 atoms): from 20 s (36 k-points, bands at 5 k-points) to 1.7 min (64 k-points, bands at 4 k-points) on 16 vCPUs, summing to 6.6 min.", "r²SCAN+SOC single point with band energies (10 atoms, 90 k-points, with a search for the band edges over many further k-points): 45 s on 16 vCPUs (AMD EPYC).", "HSE06+SOC single point with band energies, 3 runs (10 atoms, 36 k-points): from 4.5 min (bands at 5 k-points) to 6.0 min (bands at 2 k-points) on 32 vCPUs (Intel Xeon), summing to 15 min.", "r²SCAN single point, 2 runs (10 atoms): 10 s (36 k-points) and 20 s (126 k-points) on 4 vCPUs (Intel Xeon).", "r²SCAN single point with band energies, 2 runs (10 atoms, 96 k-points): 22 s (bands at 95 k-points) and 43 s (bands at 432 k-points) on 16 vCPUs.", "r²SCAN single point with band energies, 3 runs (10 atoms, 96 k-points): from 24 s (bands at 17 k-points) to 60 s (bands at 22 k-points) on 4 vCPUs (Intel Xeon), summing to 1.9 min.", "Together these used 10 vCPU-hours."]}}